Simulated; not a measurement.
{"property": "capture of carriers at a defect's level", "host": "β-Ga₂O₃", "formula": "Ga2O3", "space_group": "C2/m", "defect": "C on a site of O next to Mg on a site of Ga", "symbol": "C_O–Mg_Ga", "level": "(-1/-2)", "lies_on": "site 2 of Ga's 2 kinds (6 O at a mean 2.00 Å in the crystal) and site 2 of O's 3 kinds (4 Ga at a mean 2.01 Å in the crystal)", "method": "Every value is calculated by DFT, and not measured, in our plane-wave PAW DFT code. Each is under its method's name: the screened hybrid HSE06; DD-r²SCAN, which is r²SCAN with a share of 1/ε∞ = 0.265 of unscreened exact exchange; the middle-range hybrid HISS; or plain r²SCAN, whose gap is too narrow. The cell has 170 sites, on r²SCAN's lattice, with one mean-value k-point and smooth cutoffs centred on 510 eV (HSE06 and HISS) and 540 eV (DD-r²SCAN and r²SCAN). Each charge's start came from a search of many sites, shapes and spins in r²SCAN and HSE06, on an earlier build. HSE06 relaxed those starts. To find two states that a downhill path joins, one charge's structure is then given the other charge and relaxed. Each method relaxed both states at those spins, and followed each along the line through the minima, with closed shells kept unpolarised. Lower electronic states were searched for at both minima's structures, and not at the other points. The points take a looser SCF tolerance than the default, which moved a test's energy by under 0.2 meV. Where the carrier leaves its orbital on the defect, the difference of the two curves is extended as a straight line. Levels have Kumagai and Oba's correction (Phys. Rev. B 89, 195205), and count from that method's own band edges. The ions beyond the cell are added, as a second vibration that a point charge displaces, to the relaxation energies, Huang–Rhys factors, light, barriers and cross-sections. Cross-sections follow Alkauskas, Yan and Van de Walle (Phys. Rev. B 90, 075202), on each method's anharmonic curves. All take HSE06's electron–phonon coupling with the bands within 26 meV of the edge, uncorrected for the cell's charge, and a point charge's Sommerfeld factor at HSE06's harmonic mean mass. That analysis is by our own code. There is no spin–orbit coupling, dispersion term, vibrational entropy or narrowing of the gap by vibrations.", "lab_check": {"result": "This kind missed most of the marks that were set before it was compared with measurements. Only its levels passed. The figures are HSE06's, mostly for Si, Ge and GaN, and no gate oxide or silicon nitride was checked.", "levels": "Passed in HSE06 and DD-r²SCAN, and missed in the other two. 55 of 57 were found, and missed by 0.13 eV on average (10% of the gap), and by up to 0.67. DD-r²SCAN's missed by 0.13, HISS's by 0.18 and r²SCAN's by 0.28. Differences within a host missed by 0.14 eV, which is 90% of their mean size, though those over 0.2 eV had the right sign in 93% of pairs. The only three in oxides (Ga₂O₃ and ZnO) were all about 0.4 eV too shallow (34 to 71% of their depth). HSE06's gaps of GaN and AlN are 8% too narrow, and the other hybrids' 5 to 16% too wide. Oxides' gaps may be further off.", "relaxation_energies": "Missed. 20 were too large by 0.17 eV on average (53% of the measured mean), as an offset and not a factor, and the other hybrids' were larger still. In GaN about 0.07 eV of that comes from how the measured ones are defined. Changes within a host were good to 28%, and those over 0.1 eV had the right sign in 96% of pairs. Ten phonon energies were 37% too low, largely as they leave out the ions beyond the cell.", "light": "Missed. All 16 energies were too low, by 0.45 eV on average (17%; DD-r²SCAN's missed by 12% and HISS's by 11%) and by up to 1.3 in ZnO, though changes over 0.2 eV within a host all had the right sign. Ten widths in GaN were within 11% on average, but their order was unreliable.", "cross_sections": "Missed badly. 30 of 44 got a value. The 16 that release under three times their relaxation energy were off by a median factor of 10, and by up to 10⁵. The other 14 were off by a median factor of about 6,000, and by up to 10¹⁰ or more, nearly all too low, as were all 7 at attractive centres.", "barriers": "Missed. The cross-sections' own had a value for only 11, which missed by 0.02 eV on average, or as much as their size. Of the 16 classical barriers on the curves, 8 were under 0.1 eV, and the rest were 0.12 to 2.3 eV. So a high barrier or a small cross-section here doesn't show that the real capture is slow."}, "known_error": "A random sample, of 69 levels of 25 defects, was repeated in HSE06 in a cell about twice as large, at one k-point. In gaps over 2 eV the levels moved by 0.3% of the gap on average, the relaxation energies by 1.5% of their mean and the barriers by 5% of theirs. In narrower gaps those were 1.3%, 7% and 27%, the last mostly in a few cases. Cross-sections typically moved under twofold, but at worst by over 10⁵ (in Ge). By the later, fuller set of those repeats, about one in nine distances between the minima, and one in seven Huang–Rhys factors, moved by 10% or more. Searching 26 crossings in all coordinates changed their barriers by about 20% of their mean, and lowered 5 by over 0.1 eV. In a small cell, VASP's HSE06 repeated 172 sums of the two relaxation energies to 0.3% of their mean in the wider gaps, and to 0.5% in the narrower. In one more it ended in another electronic state, and was 55% higher. A barrier that rests on an extended curve is rough. Searching 61 defects again, with three times the random moves, found a lower state at 7 of their 183 stable charges (4%).", "definitions": "Q is the mass-weighted distance along the straight line from the higher charge's minimum (x = 0) to the lower's (x = 1). A charge's relaxation energy is its energy at the other's structure above its own minimum. Its phonon energy is from the cell's curvature along Q about that minimum, and its Huang–Rhys factor counts the phonons in its relaxation. A barrier on the curves is the least classical energy at which the two states meet, with the carrier at its band's edge. Tunnelling or a crossing off the line can make a real activation energy far lower, and a repulsive centre's field adds to it. Marcus's is (released − λ)²/4λ, for the mean relaxation energy λ, where the two are within twofold. A capture is inverted if it releases more than the final charge's relaxation energy. Light's energies are vertical ones, between the level and that band's edge. They're given where they lie in the gap and both charges keep the carrier on the defect, and don't show that it glows. A width is at half height, for a Gaussian. It takes one vibration along the line for all those in the cell, and so is narrower than they would give wherever soft and stiff ones both take part. A cross-section is for direct capture by many phonons alone, into one final structure, and is the coefficient over √(3kT/m), with the density-of-states mass. It leaves out capture through excited or hydrogen-like states, other vibrations, Auger capture and light, so a real one can be far larger. The carrier is taken to be in its band, though many oxides trap holes by themselves. A host's atom between the sites, with an empty site beside it, has sometimes just swung aside by about 1 Å, with its bonds whole. A small v is a vacancy.", "notes_with_values_in_HSE06_unless_they_name_another_method": ["In this host HSE06 traps a hole with no defect, about 0.24 eV from its band's edge. So a defect binds one only by as much as its level is deeper than that.", "Some of these results are doubtful; see the notes after them."], "band_gap_eV": {"HSE06": 4.21, "DD-r²SCAN": 5.54, "HISS": 5.39, "r²SCAN": 3.02}, "level_above_valence_band_eV": {"HSE06": 3.08, "DD-r²SCAN": 3.54, "HISS": 3.62, "r²SCAN": 2.0}, "distance_between_the_minima_u½Å": {"HSE06": 7.02, "DD-r²SCAN": 6.88, "HISS": 7.17, "r²SCAN": 6.5}, "longest_move_of_an_atom_Å": {"HSE06": 0.84, "DD-r²SCAN": 0.8, "HISS": 0.82, "r²SCAN": 0.76}, "part_of_each_relaxation_energy_from_ions_beyond_the_cell_eV": 0.3, "states": [{"charge": -1, "net_spin_μB": 0, "structure_in_HSE06": "One C lies between the sites, with 1 O at 1.62 Å and 3 Ga at 1.89 to 2.09 Å. One Mg lies on a 6-fold site of Ga, with 5 O at 1.94 to 2.13 Å. A 4-fold site of O is empty, 1.03 Å from the C and 2.27 Å from the Mg. Those two atoms are 3.21 Å apart.", "relaxation_energy_eV": {"HSE06": 1.27, "DD-r²SCAN": 1.21, "HISS": 1.32, "r²SCAN": 0.96}, "phonon_energy_meV": {"HSE06": 35, "DD-r²SCAN": 32, "HISS": 35, "r²SCAN": 27}, "Huang_Rhys_factor": {"HSE06": 32.0, "DD-r²SCAN": 33.0, "HISS": 33.0, "r²SCAN": 28.0}}, {"charge": -2, "net_spin_μB": 1, "structure_in_HSE06": "One C lies on a 4-fold site of O, with 3 Ga at 1.88 to 1.96 Å and 1 Mg at 2.34 Å. One Mg lies on a 6-fold site of Ga, with 5 O at 2.00 to 2.19 Å and 1 C at 2.34 Å. Those two atoms are 2.34 Å apart.", "relaxation_is_a_rough_one_from_an_extended_curve_in": "HSE06, DD-r²SCAN, HISS and r²SCAN", "relaxation_energy_eV": {"HSE06": 3.73, "DD-r²SCAN": 4.04, "HISS": 4.3, "r²SCAN": 3.25}, "phonon_energy_meV": {"HSE06": 30, "DD-r²SCAN": 30, "HISS": 31, "r²SCAN": 30}, "Huang_Rhys_factor": {"HSE06": 120.0, "DD-r²SCAN": 130.0, "HISS": 130.0, "r²SCAN": 100.0}}], "electron_capture": {"reaction": "C_O–Mg_Ga(-1) + e⁻ → C_O–Mg_Ga(-2)", "centre": "repulsive", "energy_released_eV": {"HSE06": 1.13, "DD-r²SCAN": 2.0, "HISS": 1.78, "r²SCAN": 1.02}, "absorbed_light_that_frees_the_carrier_eV": {"HSE06": 2.4, "DD-r²SCAN": 3.21, "HISS": 3.1, "r²SCAN": 1.97}, "direct_multiphonon_cross_section_at_300_K_cm²": {"HSE06": 4.8e-24, "DD-r²SCAN": 6.1e-21, "HISS": 6.7e-23, "r²SCAN": 2.6e-21}, "its_range_among_the_hybrids_in_decades": 3.1, "in_HSE06": {"coupling_eV_per_u½Å": 0.0074, "coupling_taken_at": "C_O–Mg_Ga(-2)", "Sommerfeld_factor_at_300_K": 0.029, "coefficient_at_300_K_cm³_per_s": 1.1e-16, "cross_section_cm²": {"150 K": "under 1e-24", "450 K": 9.5e-22}, "its_activation_energy_near_300_K_eV": 0.41}}, "hole_capture": {"reaction": "C_O–Mg_Ga(-2) + h⁺ → C_O–Mg_Ga(-1)", "centre": "attractive", "energy_released_eV": {"HSE06": 3.08, "DD-r²SCAN": 3.54, "HISS": 3.62, "r²SCAN": 2.0}, "barrier_on_the_curves_eV": {"HSE06": "not found, as the level stops moving", "DD-r²SCAN": "not found, as the level stops moving", "HISS": "not found, as the level stops moving"}, "emitted_light_eV": {"HSE06": 1.81, "DD-r²SCAN": 2.33, "HISS": 2.29, "r²SCAN": 1.05}, "its_width_at_0_K_eV": {"HSE06": 0.4, "DD-r²SCAN": 0.41, "HISS": 0.41, "r²SCAN": 0.4}, "doubts_on_the_cross_section": "In r²SCAN the curves cross close to the minimum at which the coupling was taken, where a coupling that is linear in the move vanishes, so the cross-section may be off tenfold or more, mostly by being too small. An attractive centre often captures much faster through its hydrogen-like states.", "direct_multiphonon_cross_section_at_300_K_cm²": {"r²SCAN": 6.3e-19}, "in_HSE06": {"coupling_eV_per_u½Å": 0.015, "coupling_taken_at": "C_O–Mg_Ga(-2)", "Sommerfeld_factor_at_300_K": 56.0}}, "agreement_between_methods": {"the_level_lies": {"in the gap's upper half": "HSE06, DD-r²SCAN, HISS and r²SCAN"}, "the_electron's_capture_is": {"not inverted": "HSE06, DD-r²SCAN, HISS and r²SCAN"}, "the_hole's_capture_is": {"inverted": "HSE06, DD-r²SCAN, HISS and r²SCAN"}, "range_of_λ_among_the_hybrids_as_percent_of_its_mean": 12}, "atoms_in_HSE06": {"orbital_that_takes_the_carrier": "By Löwdin's projections at x = 0.43 and one k-point, which can make like atoms differ, it has 59% on C1 (mostly p) and 16% on O1 (mostly p), and 1% on the half of the atoms that is furthest from the defect.", "bonds_and_near_distances_that_change_most_Å_from_-1_to_-2": ["O1–C1 1.619 → 2.784", "C1–Mg1 3.210 → 2.339", "O1–Ga2 2.446 → 2.007", "O7–Ga2 2.647 → 2.321", "O5–Ga2 1.885 → 2.149", "Ga4–O1 1.934 → 1.804"], "columns": "atom | place at x = 0, in Å from the defect's middle | move to x = 1, in Å | moments at x = 0 and 1, in μB | Bader charges likewise", "nearest_atoms": ["C1 | -0.21 1.01 -0.94 | 0.37 -0.49 0.57 | 0.00 0.63 | -0.86 -1.39", "Mg1 | -0.01 -1.34 1.24 | -0.01 0.12 -0.06 | 0.00 0.07 | 1.75 1.75", "O1 | -0.95 1.99 -1.99 | -0.47 -0.08 -0.20 | 0.00 0.03 | -1.18 -1.34", "Ga1 | 1.47 0.41 -1.70 | 0.11 -0.06 0.10 | 0.00 0.06 | 1.76 1.75", "Ga2 | -1.78 -0.04 -0.91 | 0.15 0.32 -0.13 | 0.00 0.04 | 1.78 1.86", "O2 | -0.37 -2.88 2.36 | 0.02 0.06 -0.03 | 0.00 0.00 | -1.42 -1.41", "O3 | 1.96 -1.20 1.42 | 0.02 0.01 0.04 | 0.00 0.01 | -1.40 -1.39", "O4 | -0.34 0.38 2.17 | -0.08 -0.02 0.21 | 0.00 0.01 | -1.41 -1.41", "Ga3 | -0.05 1.87 0.96 | 0.08 -0.11 0.18 | 0.00 0.04 | 1.90 1.88", "O5 | -1.92 -1.34 0.44 | -0.02 0.05 -0.05 | 0.00 0.01 | -1.41 -1.40", "O6 | 0.18 -2.80 -0.31 | 0.01 0.00 -0.01 | 0.00 0.01 | -1.40 -1.39", "O7 | -1.98 2.17 0.54 | 0.05 -0.14 -0.08 | 0.00 0.01 | -1.36 -1.35", "Ga4 | -1.62 1.83 -3.80 | -0.19 0.03 -0.15 | 0.00 0.00 | 1.97 1.97"]}, "curves_in_HSE06": {"columns": "x | Q in u½Å | the cell's energy in eV above its own minimum, of C_O–Mg_Ga(-1) | of C_O–Mg_Ga(-2). Brackets mark a point that the curve leaves out, as one charge's electrons are changing their state there or before it, and a dash one that wasn't obtained.", "points": ["-0.41 | -2.85 | 2.680 | (4.826)", "-0.33 | -2.31 | 1.457 | (3.608)", "-0.24 | -1.68 | 0.615 | (2.773)", "-0.20 | -1.41 | 0.392 | (2.552)", "0.00 | 0.00 | 0.000 | (2.171)", "0.14 | 1.00 | 0.086 | (2.256)", "0.29 | 2.01 | 0.243 | 2.069", "0.43 | 3.01 | 0.389 | 1.414", "0.57 | 4.01 | 0.504 | 0.842", "0.71 | 5.01 | 0.607 | 0.396", "0.86 | 6.02 | 0.743 | 0.105", "1.00 | 7.02 | 0.970 | 0.000", "1.17 | 8.19 | 1.427 | 0.161", "1.32 | 9.26 | (2.046) | 0.618", "1.47 | 10.34 | (2.866) | 1.419", "1.63 | 11.42 | – | 2.624"]}, "host_crystal": {"primitive_cell_Å": ["0.0000 3.0398 0.0000", "-1.3888 0.0000 5.6410", "6.1283 -1.5199 0.0022"], "supercell_matrix": [[-2, -2, -1], [-4, 1, 0], [1, -1, -2]], "nearest_image_Å": 12.6, "means_over_directions_in_r²SCAN": {"optical_permittivity": 3.78, "static_permittivity": 11.0, "mean_longitudinal_optical_phonon_meV": 80}, "masses_of_one_band_and_valley_in_HSE06": {"electron": {"density_of_states": 0.27, "harmonic_mean": 0.27}, "hole": {"density_of_states": 3.7, "harmonic_mean": 3.6}}}, "notes_on_the_results": {"notes_with_values_in_HSE06_unless_they_name_another_method": ["This C_O–Mg_Ga(-1) lies 0.73 eV above the lowest that was found at that charge, which lies on site 2 of Ga's 2 kinds (6 O at a mean 2.00 Å in the crystal) and site 3 of O's 3 kinds (3 Ga at a mean 1.87 Å in the crystal). The level between the two charges' lowest states, which needs a change of site, is at 3.81 eV from the valence band's edge.", "In C_O–Mg_Ga(-1), C has left its site.", "At the other charge's structure C_O–Mg_Ga(-1) has a lower electronic state than the one whose values are given: by 0.24 eV in HSE06 (net spin 2 μB), 0.37 eV in DD-r²SCAN (net spin 2 μB), 0.23 eV in HISS (net spin 2 μB) and 0.32 eV in r²SCAN (net spin 2 μB).", "In the search for starts this pair at -1 and -2 lay above its separated parts at every Fermi level, so there it isn't bound, and would last only while they can't move.", "In HSE06, DD-r²SCAN and HISS the level stops moving along the line before it reaches the valence band. An excited state, which an extended curve may follow, or other motions could still take it there, so this doesn't show that holes are captured slowly.", "In HSE06, DD-r²SCAN, HISS and r²SCAN an atom moves by over 0.6 Å, so one straight vibration describes the change only roughly."]}, "run_times": ["HSE06 relaxation and search for lower electronic states in our DFT code, 4 runs (170 atoms): 24 to 35 s each on one H100.", "HSE06 in our DFT code: both charges' relaxations, the points of both curves, and the searches for lower electronic states (170 atoms): 281 s on one H100.", "HSE06 relaxation of the perfect supercell, and band edges in the primitive cell, in our DFT code (170 atoms): 19 s on one H200.", "HSE06 electron–phonon couplings with the band edges in our DFT code (170 atoms): 115 s on one H100.", "DD-r²SCAN in our DFT code: both charges' relaxations, the points of both curves, and the searches for lower electronic states (170 atoms): 348 s on one H100.", "DD-r²SCAN relaxation of the perfect supercell, and band edges in the primitive cell, in our DFT code (170 atoms): 17 s on one H200.", "HISS in our DFT code: both charges' relaxations, the points of both curves, and the searches for lower electronic states (170 atoms): 408 s on one H100.", "HISS relaxation of the perfect supercell, and band edges in the primitive cell, in our DFT code (170 atoms): 51 s on one H200.", "r²SCAN in our DFT code: both charges' relaxations, the points of both curves, and the searches for lower electronic states (170 atoms): 1,650 s on 32 vCPUs (AMD EPYC 9755).", "r²SCAN relaxation of the perfect supercell, and band edges in the primitive cell, in our DFT code (170 atoms): 20 s on 32 vCPUs (AMD EPYC)."]}